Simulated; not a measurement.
{"formula": "Tl2CdSnSe4", "space_group": "I-42m", "property": "the gap in a hybrid whose share of exact exchange follows the crystal's screening", "method": {"name": "a dielectric-dependent hybrid, starting from the crystal as relaxed in r²SCAN+rVV10", "program": "dft", "run_in": "DD-r²SCANH with spin–orbit coupling", "in_general": "DD-r²SCANH is r²SCAN with a share 1/ε∞ of exact exchange at every range. Elements beyond Ni bring spin–orbit coupling, except beside some lanthanides. Zero-point motion, narrowing wide gaps by up to 1 eV, is omitted. Allowing for both, over 39 solids (Riemelmoser et al., 2026, Nat. Commun. 17, 8323) its mean error was 0.1 eV for gaps under 4.5 eV and 0.4 above. HSE06 rivals it only below 2 eV. The DFT code gives the permittivity and the levels, and our own scripts find the band edges among them.", "caveats": ["This hybrid has no fitted number, but its authors chose r²SCAN as its base by agreement with measured band gaps, and this crystal may have been among those compared."]}, "structure": {"cell": {"a": 8.045, "c": 6.885}, "sites": [["Tl", "4c", 0, 0.5, 0], ["Cd", "2a", 0, 0, 0], ["Sn", "2b", 0, 0, 0.5], ["Se", "8i", 0.1739, 0.1739, 0.2655]], "relaxed_in": "r²SCAN+rVV10", "starting_structure": "a calculated one, made by putting other elements into a structure from the Materials Project or the Crystallography Open Database and relaxing it with the learned potential PET-OMat"}, "values": {"band_gap_by_DD-r²SCANH_in_eV": 1.21, "excess_of_the_least_direct_gap_over_the_band_gap_by_DD-r²SCANH_in_eV": 0, "electronic_permittivity_by_r²SCAN": 8.47}, "notes_on_the_results": {"notes": ["The DFT code calculated the crystal as relaxed in r²SCAN+rVV10, with no atom moved, in the dielectric-dependent hybrid DD-r²SCANH, which here is r²SCAN with 11.8% exact exchange at every range.", "That share is the inverse of the electronic permittivity, which by perturbation theory in r²SCAN is 8.47, the mean of the principal values 8.24, 8.24 and 8.95.", "Band gap in DD-r²SCANH, with spin–orbit coupling: 1.21 eV, direct, at the zone-boundary point k = (1, 0, 0). Without the coupling the band gap is 1.44 eV. Here k is in the reciprocal axes of the conventional cell."]}, "run_times": {"this_calculation": ["r²SCAN DFPT permittivity and Born charges with their ground state (8 atoms, 5×5×5 k-mesh, further k-points of its own for the field's response): 31 s on 16 vCPUs (AMD EPYC).", "r²SCAN-based global hybrid single point (8 atoms, 4×4×4 k-mesh): 21 s on 16 vCPUs (AMD EPYC).", "r²SCAN-based global hybrid single point with band energies (8 atoms, 4×4×4 k-mesh, bands at 2 k-points): 49 s on 16 vCPUs (AMD EPYC).", "r²SCAN+SOC single point with band energies (8 atoms, 45 k-points, with a search for the band edges over many further k-points): 23 s on 16 vCPUs (Intel Xeon).", "r²SCAN-based global hybrid+SOC single point (8 atoms, 4×4×4 k-mesh): 3.8 min on 16 vCPUs (AMD EPYC).", "Together these used 94 vCPU-minutes."]}}